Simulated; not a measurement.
{"reaction": "Ga(tBu)3 + NH3 → Ga(tBu)2(NH2) + isobutane", "what": "Exchange of tBu in tris(tert-butyl)gallium with NH3, in the gas", "ligands": {"tBu": "tert-butyl", "NH2": "amido"}, "about": "Each species is calculated as one uncharged molecule in vacuum, in its lowest form found, whatever its form in a real solid, liquid or vapour. Molecules are chosen to fill series, and some have never been made.", "series": ["Exchange of X in GaX3 with NH3, in the gas", "Exchange of tBu in Ga(tBu)3 with a co-reactant, in the gas"], "method": {"program": "The DFT code, in Gaussian basis sets, with all electrons and scalar relativity (X2C).", "structures": "Shapes, conformers and spins were searched with the learned potential OrbMol-v2. The lowest few of each spin were then relaxed in PBE0-D3(BJ), which also gave the harmonic vibrations. That used x2c-TZVPPall on C and H, and the energies' basis on other atoms.", "energies": "Single points on those structures, each with a search for lower electronic states, in x2c-TZVPPall (quadruple zeta from K on) with added diffuse functions, and with no counterpoise correction. Open shells are unrestricted, and so is a singlet where that lowers it. Each species has the spin that is lowest in ωB97M-V, which is the main method. ωB97M(2) is a double hybrid.", "CCSD(T)": "On restricted Hartree–Fock orbitals, in x2c-TZVPPall, plus MP2's change on going to x2c-QZVPPall with added diffuse functions. Hf to Hg instead have cc-pwCVTZ-PP and cc-pwCVQZ-PP, with core potentials. The valence is correlated, with any shells just under it, and the rest is frozen. It isn't extrapolated to a complete basis.", "thermal_terms": "An ideal gas at 1 bar, of rigid rotors with PBE0-D3(BJ)'s unscaled harmonic vibrations. The entropy of modes under about 100 cm⁻¹ is damped by Grimme's formula. Only one conformer counts, so entropies and free energies of floppy molecules are rough. All the methods share these terms, and the spin–orbit shift.", "charges_and_bond_orders": "Intrinsic charges and spin populations come from the DFT code's own form of intrinsic atomic orbitals, and bond orders are Wiberg–Mayer indices in similar orbitals.", "spin_orbit_coupling": "Only degenerate radicals' first-order lowering is counted, from their PBE0 orbitals, or for a free atom from the DFT code's built-in PBE atom."}, "check_against_measurements": "This reaction counts as unchecked, as the check had too few cases like it. On 30 measured exchange enthalpies (nearly all the mean, per ligand, of replacing all of a centre's halides, methyls or hydrides with HF or water), ωB97M-V is off by a mean of 5 kJ/mol (11%), and passes the marks that were set beforehand.", "check_of_the_search": "Of 139 random reactions that were searched again, with 2.5 times the effort and other random starts, 0 of 263 species and 2 of 32 saddles came out over 4 kJ/mol lower. The largest fall in a barrier was 41 kJ/mol (13%). The reaction enthalpies moved by a mean of 0.1 kJ/mol (0.04%). That leaves out 1 whose repeat hadn't ended.", "products_less_reactants": {"enthalpy_at_298_K_kJ_per_mol": {"ωB97M-V": -87.1, "PBE0-D3(BJ)": -85.8, "r²SCAN-D4": -93.4, "ωB97M(2)": -89.8, "CCSD(T)": -87.4}, "agreement": "The 5 values agree on its sign. They span 8 kJ/mol, or 9% of ωB97M-V's.", "its_parts_kJ_per_mol": {"ωB97M-V electronic energy": -88.0, "spin–orbit shift": 0.0, "PBE0-D3(BJ) zero-point energy": 3.8, "heating to 298 K": -2.9}, "PBE0-D3(BJ)_entropy_at_298_K_J_per_mol_K": 36, "ωB97M-V_Gibbs_energy_at_1_bar_kJ_per_mol": {"298 K": -98, "500 K": -106, "700 K": -113}, "D3(BJ)_dispersion's_part_of_PBE0's_value_kJ_per_mol": 16.8}, "barrier": {"path": "One step, in the reactant's spin, in which one molecule of the co-reactant binds to the centre, and passes a hydrogen to the leaving ligand's donor atom. No other mechanism was searched, and one may be faster. Any complex of the two reactants isn't calculated here. Where a Lewis acid meets a base such as NH3 or H2O, the barrier from their complex can be higher by 100 kJ/mol or more.", "search": "It's the lowest found in 32 tries with the learned potential OrbMol-v2, refined in PBE0-D3(BJ). It was followed downhill to both sides in PBE0-D3(BJ) too.", "check_against_measurements": "This kind of step is unchecked, as the check had no such case. A check on 9 measured activation energies (of β-hydride elimination from alkyls of B, Al and Ga, and of the decay of SiH4, Si2H6 and GeH4) missed its marks, as only 5 gave a saddle in PBE0. With ωB97M-V added for such saddles, 9 of the same cases give one, and ωB97M-V is off by a mean of 10 kJ/mol (6.3%), and most on Si2H6, whose saddle lies under its products. Its changes between like molecules are 83% off, and too few are clear for a verdict.", "from_the_separate_reactants_to_the_saddle_without_tunnelling": {"enthalpy_at_298_K_kJ_per_mol": {"ωB97M-V": 63.5, "PBE0-D3(BJ)": 53.3, "r²SCAN-D4": 45.6, "ωB97M(2)": 65.3, "CCSD(T)": 65.0}, "agreement": "The 5 values agree on its sign. They span 20 kJ/mol, or 31% of ωB97M-V's.", "its_parts_kJ_per_mol": {"ωB97M-V electronic energy": 71.3, "spin–orbit shift": 0.0, "PBE0-D3(BJ) zero-point energy": -2.8, "heating to 298 K": -5.0}, "PBE0-D3(BJ)_entropy_at_298_K_J_per_mol_K": -154, "ωB97M-V_Gibbs_energy_at_1_bar_kJ_per_mol": {"298 K": 109, "500 K": 140, "700 K": 170}, "D3(BJ)_dispersion's_part_of_PBE0's_value_kJ_per_mol": -17.3}, "saddle_in_PBE0-D3(BJ)": {"imaginary_wavenumber_cm⁻¹": 1511, "breaking": [{"bond": "N–H", "length_Å": 1.32, "order": 0.4}, {"bond": "Ga–C", "length_Å": 2.388, "order": 0.33}], "forming": [{"bond": "C–H", "length_Å": 1.433, "order": 0.34}, {"bond": "Ga–N", "length_Å": 2.001, "order": 0.56}], "moving_hydrogen's_intrinsic_charge_e": 0.27, "centre's_intrinsic_charge_e": 0.78, "atoms_Å": "Ga 0.000 0.000 0.000; C 2.540 1.260 0.717; C 1.305 0.649 1.369; C 1.719 -0.591 2.162; C 0.690 1.652 2.336; H 3.277 1.538 1.483; H 3.031 0.562 0.035; H 2.303 2.164 0.152; H 0.864 -1.084 2.633; H 2.229 -1.330 1.541; H 2.413 -0.308 2.966; H -0.205 1.260 2.827; H 1.410 1.898 3.129; H 0.417 2.588 1.847; C -0.787 -1.973 -2.004; C 0.424 -1.145 -1.589; C 1.530 -2.103 -1.147; C 0.926 -0.341 -2.781; H -1.627 -1.355 -2.325; H -1.134 -2.618 -1.193; H -0.524 -2.631 -2.843; H 1.778 -2.792 -1.967; H 2.449 -1.578 -0.878; H 1.231 -2.716 -0.292; H 0.158 0.317 -3.191; H 1.235 -1.019 -3.588; H 1.793 0.275 -2.527; C -0.485 2.594 -1.065; C -1.603 1.677 -0.564; C -2.497 1.302 -1.738; C -2.427 2.462 0.457; H -0.923 3.482 -1.543; H 0.153 2.953 -0.255; H 0.157 2.122 -1.813; H -2.986 2.194 -2.153; H -1.935 0.837 -2.550; H -3.289 0.608 -1.441; H -1.829 2.761 1.320; H -3.277 1.881 0.827; H -2.830 3.376 -0.001; N -1.664 -0.634 0.912; H -1.743 0.498 0.237; H -2.171 -1.432 0.558; H -1.758 -0.585 1.916"}}, "rates": {"method": "Transition-state theory for this one path, with no tunnelling or recrossing, for a free precursor molecule in 100 Pa of the co-reactant. It's capped where the step or its reverse would outrun the collisions of hard spheres 5 Å across. Where the two bind by over about 90 kJ/mol, most of the precursor can be held as their complex, and reacts more slowly than this. It's the forward rate alone, in the high-pressure limit, so a small molecule at a reactor's pressure can be far slower, and a surface far faster. The rates aren't checked against measurements, and an error of 10 kJ/mol changes one 8-fold at 300 °C. The methods share their entropies, whose error can be tenfold too, and isn't in the spread.", "200 °C": {"log10_of_the_rate_per_s": {"ωB97M-V": -5.0, "PBE0-D3(BJ)": -3.9, "r²SCAN-D4": -3.1, "ωB97M(2)": -5.2, "CCSD(T)": -5.2}, "spread_across_methods_in_powers_of_ten": 2.2, "in_ωB97M-V": {"set_by": "the saddle", "ΔH_kJ_per_mol": 64, "log10_of_the_prefactor_of_exp(−ΔH/RT)_per_s": 2.1}}, "300 °C": {"log10_of_the_rate_per_s": {"ωB97M-V": -3.7, "PBE0-D3(BJ)": -2.8, "r²SCAN-D4": -2.1, "ωB97M(2)": -3.9, "CCSD(T)": -3.9}, "spread_across_methods_in_powers_of_ten": 1.8, "in_ωB97M-V": {"set_by": "the saddle", "ΔH_kJ_per_mol": 65, "log10_of_the_prefactor_of_exp(−ΔH/RT)_per_s": 2.2}}, "400 °C": {"log10_of_the_rate_per_s": {"ωB97M-V": -2.8, "PBE0-D3(BJ)": -2.0, "r²SCAN-D4": -1.4, "ωB97M(2)": -2.9, "CCSD(T)": -2.9}, "spread_across_methods_in_powers_of_ten": 1.5, "in_ωB97M-V": {"set_by": "the saddle", "ΔH_kJ_per_mol": 66, "log10_of_the_prefactor_of_exp(−ΔH/RT)_per_s": 2.4}}}, "species": [{"species": "Ga(tBu)3", "name": "tris(tert-butyl)gallium", "formula": "C12H27Ga", "spin": "singlet", "starts_relaxed": {"by the learned potential": 32, "by DFT, until clearly higher": 2}, "in_PBE0-D3(BJ)": {"bonds_to_the_centre": [{"ligand": "tBu", "count": 3, "distances_Å": {"Ga–C": 2.016}, "bond_order": 0.81, "relaxed_force_constant_N_per_m": 185, "ligand's_intrinsic_charge_e": -0.25}], "angles_degrees": {"C–Ga–C": [120]}, "centre's_charge_e": {"intrinsic": 0.76, "Bader": 1.24}, "dipole_moment_D": 0.1, "highest_filled_level_eV": -6.3, "orbital_gap_eV": 5.49, "zero_point_energy_kJ_per_mol": 951.9, "entropy_at_298_K_J_per_mol_K": 569, "strongest_harmonic_infrared_bands_[cm⁻¹,km/mol]": [[2995, 606], [3069, 145], [3079, 127], [3102, 68], [3117, 74]], "atoms_Å": "Ga 0.000 0.000 0.000; C 0.503 -1.222 2.508; C 0.901 0.075 1.802; C 0.462 1.251 2.665; C 2.419 0.127 1.663; H 0.977 -1.274 3.498; H -0.578 -1.290 2.669; H 0.814 -2.112 1.956; H 0.759 2.210 2.235; H -0.618 1.277 2.823; H 0.932 1.182 3.656; H 2.754 1.038 1.157; H 2.887 0.124 2.658; H 2.819 -0.725 1.114; C -0.596 -2.459 -1.276; C 0.531 -1.425 -1.323; C 1.842 -2.122 -0.985; C 0.639 -0.862 -2.736; H -1.567 -2.032 -1.538; H -0.690 -2.923 -0.290; H -0.396 -3.269 -1.992; H 2.027 -2.935 -1.701; H 2.695 -1.442 -1.044; H 1.838 -2.566 0.012; H -0.291 -0.409 -3.079; H 0.889 -1.668 -3.441; H 1.429 -0.111 -2.819; C -1.399 2.582 -0.014; C -1.646 1.112 -0.340; C -2.170 1.021 -1.767; C -2.713 0.557 0.606; H -2.321 3.159 -0.166; H -1.087 2.734 1.019; H -0.636 3.022 -0.663; H -3.107 1.588 -1.857; H -1.469 1.445 -2.490; H -2.385 -0.005 -2.072; H -2.414 0.617 1.655; H -2.955 -0.488 0.387; H -3.645 1.129 0.503"}}, {"species": "NH3", "name": "ammonia", "formula": "H3N", "smiles": "N", "spin": "singlet"}, {"species": "Ga(tBu)2(NH2)", "name": "amidobis(tert-butyl)gallium", "formula": "C8H20GaN", "spin": "singlet", "starts_relaxed": {"by the learned potential": 32, "by DFT, until clearly higher": 2}, "in_PBE0-D3(BJ)": {"bonds_to_the_centre": [{"ligand": "tBu", "count": 2, "distances_Å": {"Ga–C": 1.99}, "bond_order": 0.8, "relaxed_force_constant_N_per_m": 207, "ligand's_intrinsic_charge_e": -0.25}, {"ligand": "NH2", "count": 1, "distances_Å": {"Ga–N": 1.819}, "bond_order": 1.08, "relaxed_force_constant_N_per_m": 350, "ligand's_intrinsic_charge_e": -0.31}], "angles_degrees": {"C–Ga–C": [127], "C–Ga–N": [116]}, "centre's_charge_e": {"intrinsic": 0.82, "Bader": 1.37}, "dipole_moment_D": 0.23, "highest_filled_level_eV": -6.39, "orbital_gap_eV": 6.03, "zero_point_energy_kJ_per_mol": 700.9, "entropy_at_298_K_J_per_mol_K": 505, "strongest_harmonic_infrared_bands_[cm⁻¹,km/mol]": [[678, 82], [702, 84], [2999, 356], [3074, 178], [3105, 147]], "atoms_Å": "Ga 0.000 0.000 0.000; C 2.840 -0.473 0.302; C 1.685 0.194 1.040; C 1.493 -0.487 2.394; C 2.002 1.669 1.261; H 3.022 -0.017 -0.674; H 2.661 -1.540 0.145; H 3.767 -0.382 0.884; H 1.278 -1.554 2.292; H 0.681 -0.036 2.971; H 2.407 -0.396 2.996; H 1.204 2.184 1.802; H 2.164 2.202 0.320; H 2.919 1.776 1.857; C -1.503 2.414 -0.335; C -1.693 1.015 0.249; C -2.022 1.133 1.734; C -2.838 0.319 -0.475; H -1.280 2.385 -1.405; H -2.422 3.003 -0.211; H -0.698 2.962 0.160; H -2.943 1.715 1.874; H -2.183 0.157 2.200; H -1.231 1.641 2.291; H -2.651 0.236 -1.549; H -3.018 -0.687 -0.089; H -3.769 0.889 -0.352; N 0.006 -1.248 -1.324; H -0.789 -1.467 -1.900; H 0.808 -1.795 -1.584"}}, {"species": "isobutane", "name": "isobutane", "formula": "C4H10", "smiles": "CC(C)C", "spin": "singlet"}], "run_times": ["search over shapes, conformers and spins, with the learned potential OrbMol-v2, 4 runs (4 to 40 atoms): 11 to 308 s each on 4 vCPUs (AMD EPYC).", "PBE0-D3(BJ) relaxations and vibrations, in the DFT code, 2 runs (30 to 40 atoms): 226 to 389 s each on 16 vCPUs (AMD EPYC).", "single points in four functionals, with PBE0's charges and bond orders, in the DFT code, 3 runs (30 to 44 atoms): 132 to 358 s each on 16 vCPUs (AMD EPYC).", "PBE0-D3(BJ) relaxations and vibrations, in the DFT code, 2 runs (4 to 14 atoms): 7 to 44 s each on 4 vCPUs (AMD EPYC).", "single points in four functionals, with PBE0's charges and bond orders, in the DFT code, 2 runs (4 to 14 atoms): 15 to 52 s each on 4 vCPUs (AMD EPYC).", "CCSD(T) in a triple-zeta basis, and MP2 in a quadruple-zeta one, in the DFT code, 3 runs (30 to 44 atoms): 38 to 138 s each on one H200.", "CCSD(T) in a triple-zeta basis, and MP2 in a quadruple-zeta one, in the DFT code (4 atoms): 3 s on 4 vCPUs (AMD EPYC).", "CCSD(T) in a triple-zeta basis, and MP2 in a quadruple-zeta one, in the DFT code (14 atoms): 26 s on 16 vCPUs (AMD EPYC).", "search for the saddle point, with the learned potential OrbMol-v2 (44 atoms): 2,265 s on 4 vCPUs (AMD EPYC).", "PBE0-D3(BJ) saddle search and vibrations, in the DFT code (44 atoms): 1,115 s on 16 vCPUs (AMD EPYC)."]}